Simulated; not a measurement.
{"formula": "Ga2O3", "space_group": "R-3c", "property": "a dopant's or impurity's charge states, levels and formation energy", "of": {"defect": "Hf on Ga's site"}, "series": ["Guests on Ga's site in Ga2O3 (R-3c)", "Hf on Ga's site in different crystals"], "results": {"r²SCAN": {"method": {"name": "r²SCAN supercell at one k-point, searched from several starting structures in PBEsol, corrected for its size, and set against HSE06's band edges, with the energies of the states that are stable or nearly so from a larger supercell of 190 atoms", "program": "VASP 6.6.1 for the supercells and the alignment of the band edges, and our DFT code for the host's permittivities, gap in HSE06 and competing phases, with our own scripts for the search, the relaxations and the size correction", "known_error": "As it's run here, against 33 measured levels of 4d and 5d metals on a site (21 in Si or Ge), this method was 0.18 eV off on average, or 14% of the gap (35% at worst), and mostly too high, where guessing mid-gap is 26% off. Any that it didn't find in the gap (5) count as at its edge. That passed our mark. As it's run here, 16 levels of single donors were 0.12 eV from measured ones on average, or 39% of their mean depth. It gave no value for 4 more, which may be the harder ones. The tests of the method as it's run here weren't blind: the calculation, and our rules for which values count, were refined after results on those cases had been seen, though nothing was fitted to them. With earlier builds and no larger supercell, a blind test missed our pass mark on 20 donors, whose depths were 0.15 eV from measured ones on average (75% of the mean depth). Formation energies were checked only for 8 interstitial 3d metals in Si, and were 0.43 eV (16%) from measured ones on average, and mostly too low.", "formation_energies": "They are VASP's, all raised by 0.27 eV, which is our DFT code's difference from it on single points at a charge of +1, each with its own elements. That is because VASP's PAW files here are lighter."}, "values": {"host_band_gap_in_HSE06_eV": 4.64, "stable_charges": [1, 0], "further_charges_may_be_stable": true, "transition_levels": [{"charges": "+1/0", "rests_on": "a hydrogen-like model with r²SCAN's band mass", "above_valence_band_eV": 4.62, "below_conduction_band_eV": 0.02, "kind": "shallow donor"}], "formation_energy_with_fermi_level_at_valence_band_top_eV": {"+1": -2.57, "0": 2.05}, "formation_energy_with_fermi_level_in_mid_gap_eV": -0.25, "growth_for_these_energies": {"favours_the_defect": "most", "chemical_potentials_from_elements_at_0_K_eV": {"Hf": -4.74, "Ga": -0.17}, "in_equilibrium_with": ["solid GaO from our own calculations", "solid HfO₂ from the Materials Project"]}}, "bader_charges": {"method": "Bader's partition of r²SCAN's density in our DFT code, on VASP's structures and spins, in units of e. They are usually much smaller than formal charges.", "by_the_cell's_charge": {"+1": {"guest": 2.71, "atom_that_it_replaces": 2.01, "nearest_neighbours": [{"element": "O", "count": 6, "mean_charge": -1.35, "in_the_perfect_crystal": -1.34}]}}}, "second_code": {"method": "Our DFT code repeated the stable states in r²SCAN as single points on VASP's structures and spins, with its own PAW files and its own energies of the elements. It then searched each for a lower electronic state, with the spin free and the atoms held. The structures, the band edges, any change in a larger supercell and any hydrogen-like estimate are taken from the first calculation, so those aren't checked.", "formation_energy_from_the_elements_in_mid_gap": {"VASP_eV": -5.09, "dft_eV": -4.82, "difference_as_percent": 5.3}, "search_by_charge": {"+1": "It found no state more than 0.05 eV lower."}}}, "HSE06": {"method": {"name": "HSE06 supercell at one k-point, with the atoms relaxed from where r²SCAN left them after a search in PBEsol, and corrected for its size, with r²SCAN's changes of energy in a larger supercell of 190 atoms", "program": "Our DFT code, after the semilocal runs in VASP 6.6.1, with our own scripts for the search, the relaxations and the size correction", "known_error": "As it's run here, against 33 measured levels of 4d and 5d metals on a site (21 in Si or Ge), this method was 0.12 eV off on average, or 10% of the gap (32% at worst), and mostly too high, where guessing mid-gap is 26% off. Any that it didn't find in the gap (6) count as at its edge. That passed our mark. As it's run here, 19 levels of single donors were 0.10 eV from measured ones on average, or 32% of their mean depth. It gave no value for 1 more, which may be the harder ones. The tests of the method as it's run here weren't blind: the calculation, and our rules for which values count, were refined after results on those cases had been seen, though nothing was fitted to them. With an earlier build of VASP, no larger supercell and the atoms held, a blind test missed our pass mark on 20 donors, whose depths were 0.13 eV from measured ones on average (59% of the mean depth)."}, "values": {"host_band_gap_eV": 4.64, "stable_charges": [1, 0], "further_charges_may_be_stable": true, "transition_levels": [{"charges": "+1/0", "rests_on": "a hydrogen-like model with r²SCAN's band mass", "above_valence_band_eV": 4.62, "below_conduction_band_eV": 0.02, "kind": "shallow donor"}]}}, "DD-RSH-CAM": {"method": {"name": "DD-RSH-CAM supercell at one k-point, with the atoms relaxed from where r²SCAN left them after a search in PBEsol, and corrected for its size, with r²SCAN's changes of energy in a larger supercell of 190 atoms", "program": "Our DFT code, after the semilocal runs in VASP 6.6.1, with our own scripts for the search, the relaxations and the size correction", "known_error": "As it's run here, against 31 measured levels of 4d and 5d metals on a site (21 in Si or Ge), this method was 0.17 eV off on average, or 13% of the gap (32% at worst), and mostly too high, where guessing mid-gap is 25% off. Any that it didn't find in the gap (6) count as at its edge. That passed our mark. It gave no value for 2 more. As it's run here, 20 levels of single donors were 0.15 eV from measured ones on average, or 50% of their mean depth, and mostly too deep. The tests of the method as it's run here weren't blind: the calculation, and our rules for which values count, were refined after results on those cases had been seen, though nothing was fitted to them. With an earlier build of VASP, no larger supercell and the atoms held, a blind test missed our pass mark on 17 donors, whose depths were 0.19 eV from measured ones on average (79% of the mean depth)."}, "values": {"host_band_gap_eV": 5.89, "stable_charges": [1, 0], "further_charges_may_be_stable": true, "transition_levels": [{"charges": "+1/0", "rests_on": "a hydrogen-like model with r²SCAN's band mass", "above_valence_band_eV": 5.87, "below_conduction_band_eV": 0.02, "kind": "shallow donor"}]}}}, "agreement": "The functionals r²SCAN, HSE06 and DD-RSH-CAM agree that this defect can turn positive (a donor level), and that it is stable at a charge of +1 and 0. A level counts here however deep it is, and needn't dope the crystal. Further charges may be stable in each. The one level that can be compared is (+1/0): r²SCAN, HSE06 and DD-RSH-CAM make it shallow by the same hydrogen-like model, and differ by under 1% of the gap. These results aren't independent: the hybrids start from r²SCAN's structures and spins, or from each other's, and try no other charge, and r²SCAN takes HSE06's band edges.", "formation_energy_from_the_elements_in_mid_gap": {"about": "The guest comes from its element at 0 K, and any atom that it replaces returns to its own, so no compound limits their chemical potentials. The Fermi level is in the middle of HSE06's gap, and each method has its own lowest charge there. The elements have r²SCAN's structures and magnetic orders in each method, but for weak moments and moves worth under 0.05 eV, and any change that r²SCAN found in a larger supercell is added in each. Unless it's noted otherwise, the r²SCAN and rev-vdW-DF2 values are VASP's, shifted by our DFT code's difference from it on single points in r²SCAN. The HSE06 value comes from the same code and supercells as its levels, with no dispersion forces. The rev-vdW-DF2 value comes from single points in VASP on r²SCAN's structures and spins, at each charge within 0.5 eV of the lowest in r²SCAN. HSE06's and rev-vdW-DF2's formation energies haven't been checked against measurements. HSE06's value rests on elemental Hf, and a hybrid is poorly suited to a metal with partly filled d bands. The shift of VASP's values is 0.27 eV upwards.", "r²SCAN": {"program": "VASP, shifted towards our DFT code", "charge": 1, "energy_eV": -4.82}, "HSE06": {"program": "our DFT code", "charge": 1, "energy_eV": -4.78, "by_charge_with_fermi_level_at_valence_band_top_eV": {"+1": -7.1}}, "rev-vdW-DF2": {"program": "VASP, shifted towards our DFT code", "charge": 1, "energy_eV": -4.49}, "agreement": {"on_the_sign": "they agree", "spread_eV": 0.33, "spread_as_percent_of_the_mean_size": 7}}, "explaining_quantities": {"about": "These are for the first supercell, and the charges that came out stable, except those whose energy is only an estimate. Each functional relaxes from the last one's structure, and stops once it's predicted to gain under 8 meV more (16 in r²SCAN, after its first step), so distances may be a few hundredths of an Å off its own minimum, or still the last one's. One k-point can split bonds that should be equal, by as much as 6% for a soft centre in a narrow gap, and so a splitting of that size doesn't show a real distortion. A guest's move off its site may be false too. Orbitals are Kohn–Sham ones at the supercell's one k-point, which misses the band edges, and count from that functional's own valence-band top with no correction for the cell's charge, so they aren't transition levels. The nearest atoms needn't all be bonded.", "host_band_edges_on_r²SCAN's_structure_with_the_mean_potentials_aligned": {"r²SCAN": {"valence_band_top_eV": 0.0, "conduction_band_bottom_eV": 3.54}, "HSE06": {"valence_band_top_eV": -0.8, "conduction_band_bottom_eV": 3.83}}, "host_static_permittivity_in_r²SCAN_principal_values": [12.3, 12.3, 18.1], "r²SCAN": {"moments_and_shares": "within VASP's atomic spheres", "nearest_atoms_of_the_replaced_atom_Å": {"O": [1.93, 1.93, 1.93, 2.07, 2.07, 2.07]}, "by_charge": {"+1": {"nearest_atoms_Å": {"O": [2.0, 2.0, 2.0, 2.13, 2.13, 2.13]}, "guest_off_its_site_Å": 0.02, "largest_move_of_a_host_atom_Å": 0.09, "the_cell's_moment_μB": 0, "highest_filled_orbital": {"eV": -0.14, "percent_on_the_guest": 0}, "lowest_empty_orbital": {"eV": 4.72, "percent_on_the_guest": 1}}}}, "HSE06": {"moments_and_shares": "Hirshfeld's and Voronoi's, in our DFT code", "nearest_atoms_of_the_replaced_atom_Å": {"O": [1.93, 1.93, 1.93, 2.07, 2.07, 2.07]}, "by_charge": {"+1": {"nearest_atoms_Å": {"O": [1.99, 2.0, 2.0, 2.14, 2.14, 2.14]}, "guest_off_its_site_Å": 0.04, "largest_move_of_a_host_atom_Å": 0.09, "the_cell's_moment_μB": 0, "highest_filled_orbital": {"eV": -0.16, "percent_on_the_guest": 0}, "lowest_empty_orbital": {"eV": 5.84, "percent_on_the_guest": 1}}}}, "DD-RSH-CAM": {"moments_and_shares": "Hirshfeld's and Voronoi's, in our DFT code", "nearest_atoms_of_the_replaced_atom_Å": {"O": [1.93, 1.93, 1.93, 2.07, 2.07, 2.07]}, "by_charge": {"+1": {"nearest_atoms_Å": {"O": [2.0, 2.01, 2.01, 2.13, 2.13, 2.13]}, "guest_off_its_site_Å": 0.03, "largest_move_of_a_host_atom_Å": 0.09, "the_cell's_moment_μB": 0, "highest_filled_orbital": {"eV": -0.17, "percent_on_the_guest": 0}, "lowest_empty_orbital": {"eV": 7.17, "percent_on_the_guest": 1}}}}}, "structure": {"host": {"relaxed_in": "r²SCAN", "relaxed_by": "our DFT code", "cell": {"a": 4.986, "c": 13.444}, "sites": [["Ga", "12c", 0, 0, 0.1446], ["O", "18e", 0.3036, 0, 0.25]], "starting_structure": "a measured one from the Crystallography Open Database"}, "defect_in_r²SCAN": {"supercell_vectors_Å": [[-4.986, -8.635, 0.0], [-9.971, 0.0, 0.0], [-4.986, -2.878, -8.962]], "the_16_nearest_atoms_from_the_guest_by_charge_Å": {"+1": [["O", 0.81, -1.62, -0.83], ["O", 1.0, 1.52, -0.83], ["O", -1.81, 0.11, -0.83], ["O", 1.54, 0.03, 1.47], ["O", -0.74, -1.35, 1.47], ["O", -0.8, 1.32, 1.47], ["Ga", 0.0, 0.0, 2.93], ["Ga", 0.0, -2.95, 0.63], ["Ga", -2.56, 1.48, 0.63], ["Ga", 2.56, 1.48, 0.63], ["O", -1.5, -2.87, -0.8], ["O", 3.24, 0.14, -0.8], ["O", -1.74, 2.74, -0.8], ["Ga", -2.53, -1.48, -1.67], ["Ga", 2.54, -1.45, -1.67], ["Ga", -0.02, 2.93, -1.67]]}}}, "notes": {"on all the methods": ["Charges from +1 to −1 were calculated, in a supercell of 80 atoms whose images lie 10.0 Å apart. There, at one mean-value k-point, away from Γ, VASP relaxed 16 defect structures with PBEsol, and then, with r²SCAN, the best at each charge that the defect held. A relaxation stops, often at its first step in the second functional, once it is predicted to gain under 4 meV more in the first or 8 meV in the second (16 after its first step), and that gain is counted. One that runs out of steps may have up to 50 meV left. The size correction (after Kumagai and Oba) uses a static permittivity of 12.3 to 18.1 by axis. Of the structures in PBEsol, 4 began from random distortions, at a charge of +1. Where PBEsol left other forms near the best there, the lowest few were relaxed in r²SCAN too. That stage found no clearly lower state that is counted.", "Only the nearest neighbours are listed, so longer bonds may be left out.", "Every value leaves out spin–orbit coupling, which in r²SCAN hardly changes the host's gap. It is strong in the 5d shell of Hf, so any level or spin that involves that shell is less sure.", "The host was relaxed with its symmetry kept. On a coarser k-mesh that both codes took, VASP's gap with the supercell's PAW files differs from our DFT code's in HSE06 by −0.019 eV (−0.4%), and in DD-RSH-CAM by −0.041 eV (−0.7%). The conduction-band bottom is set by our DFT code's gap, so depths below it from VASP's cells would change by as much against VASP's own.", "DD-RSH-CAM's share of exact exchange comes from the electronic permittivity in r²SCAN, and wasn't made self-consistent. Fitted to the screening in the random-phase approximation on r²SCAN's bands, its inverse range is 1.53 Å⁻¹.", "The search can still miss a lower structure. In 91 settled defects of a random sample, twelve further random starting structures at each charge that they held lowered the least energy at some Fermi level by over 0.1 eV in 11, in r²SCAN's first supercell. The median of those falls was 0.4 eV (17% of the gap), and the largest 1.9 eV. Counting unstable charges too, 27 of 424 states fell by over 0.1 eV. This record's values include no such further random structures.", "To scale any error here, 0.1 eV is 2.2% of this crystal's gap in HSE06. The tests and other runs of ours that the methods' notes cite mostly used earlier builds of the programs."], "on r²SCAN": ["Aligned by the mean electrostatic potential, HSE06's valence-band top lies 0.80 eV below r²SCAN's, and its conduction-band bottom 0.29 eV above r²SCAN's, whose gap is 3.54 eV with the supercell's settings. Unless it is said below, a deep level stays put while those edges move, so its depth changes by that edge's shift.", "With r²SCAN, VASP also relaxed the states that are stable or nearly so in a larger supercell, of 190 atoms whose images lie 13.3 Å apart, and corrected them likewise. That changed their energies by 0.00 eV at +1. The results include those changes, while the structures are the first cell's. Any other charge takes the change of the nearest one that was repeated. Counting from the valence-band top, the first cell alone gave (+1/0) shallow, about 0.018 eV from the conduction-band bottom by a hydrogen-like model.", "The level (+1/0) is shallow: no deeper state of its electron was found by a search that began in PBEsol, and a hydrogen-like model with a calculated band mass of 0.26 free-electron masses binds it by roughly 0.018 eV.", "At a charge of +1, it has 6 O at 2.00 to 2.13 Å, where Ga had 6 O at 1.93 to 2.07 Å.", "Where Hf has a partly filled d or f shell, its levels are less sure, since r²SCAN misplaces such a shell. At a charge of −1 the extra electrons spread widely from each of the search's usual starting structures that settled in PBEsol, whose conduction band lies too low. So four distorted starting structures were relaxed again at a k-point where that band lies 0.93 eV higher. None gave a settled structure with those electrons localised in the gap. A DX centre isn't ruled out.", "O₂ is taken as no richer than at 1000 K and 1 bar, and all else is at 0 K. With the Fermi level less than 2.57 eV above the valence-band top its energy is below zero, so it would form until it had pushed the Fermi level back.", "HSE06 often makes so wide a gap too narrow, by a few tenths of an eV or, in the widest, by over 2 eV, so levels may lie further from one edge or both than is given, and one just inside the true gap may be missed. The edges' error also passes into the formation energies of charged states, and of those with a shallow or localised carrier.", "The chemical potentials rest on energies at 0 K in r²SCAN, by our DFT code, of the elements, the host and any competing phases, each relaxed within its symmetry and searched for lower magnetic states in small cells. Those phases were picked from lists of known and predicted crystals by earlier calculations and learned potentials' estimates, so one may have been missed. Unmeasured cells that seem to be only the host with a little of the guest weren't counted.", "The potentials depend on a compound of which our lists have no measured structure. If it isn't really so stable, the defect would usually cost less.", "By these energies, which may misrank them, this crystal lies at least 17 meV per atom above another form of its formula. Competing phases that are at least four fifths that formula were raised by as much for that part of their atoms, or that difference would count many times over."], "on HSE06": ["Our DFT code then relaxed the perfect cell and two of the defect's structures in HSE06, on the same lattice. The perfect cell's atoms hardly moved. The valence-band top and the gap of 4.64 eV are HSE06's by our DFT code for the crystal's own cell, whose atoms were relaxed likewise, but on a k-mesh and with its symmetry kept. That hardly changed the gap.", "At each structure's end our DFT code searched for a lower electronic state, with the net spin free. The atoms were held in that search, so it can miss a state that is lower only once they have moved. For the states that count it found none more than 0.03 eV lower.", "With r²SCAN, VASP also relaxed the states that are stable or nearly so in a larger supercell, of 190 atoms whose images lie 13.3 Å apart, and corrected them likewise. That changed their energies by 0.00 eV at +1. HSE06 wasn't run in that cell, and its energies at those charges are given the same changes. Any other charge takes the change of the nearest one that was repeated.", "As the Fermi level rises through the gap, the defect's charge goes from +1 to 0. (+1/0) is shallow: no deeper state of its electron was found, and a hydrogen-like model with a calculated band mass of 0.26 free-electron masses binds it by roughly 0.018 eV. No negative state was found to be stable in the gap.", "Counting from the valence-band top, the study from r²SCAN's energies, in the same gap, has (+1/0) shallow, about 0.018 eV from the conduction-band bottom by a hydrogen-like model.", "At a charge of +1, it has 6 O at 1.99 to 2.14 Å, where Ga had 6 O at 1.93 to 2.07 Å.", "In HSE06 some of the charge is in a band at a charge of 0, so that state is left out.", "The defect's own relaxation in HSE06 gained 0.01 eV at +1.", "Where Hf has a partly filled d or f shell, its levels are less sure, since its starting structures and spins come from semilocal functionals, and a hybrid too can misplace such a shell. At a charge of −1 the extra electrons spread widely from each of the search's usual starting structures that settled in PBEsol, whose conduction band lies too low. So four distorted starting structures were relaxed again at a k-point where that band lies 0.93 eV higher. None gave a settled structure with those electrons localised in the gap. A DX centre isn't ruled out.", "These further numbers aren't settled. A state at a charge of 0 isn't counted, since some of the charge is in a band. If it is counted, then by HSE06's own states, at +1 and 0, (+1/0) lies 0.93 eV inside the conduction band. The energy of so spread an electron depends on the cell. At its one k-point, the perfect crystal's lowest empty level lies 1.18 eV above the conduction-band bottom, and the electron gains up to 0.17 eV by exchange with itself.", "A shallow level's depth isn't the hybrid's own, since the model takes the mass and permittivity that the study in r²SCAN used. HSE06 often makes so wide a gap too narrow, by a few tenths of an eV or, in the widest, by over 2 eV, so levels may lie further from one edge or both than is given, and one just inside the true gap may be missed."], "on DD-RSH-CAM": ["Our DFT code then relaxed the perfect cell and two of the defect's structures in DD-RSH-CAM, on the same lattice. The perfect cell's atoms moved by up to 0.01 Å, which gained 0.00 eV, and the defect's structures were given the same moves beforehand. The valence-band top and the gap of 5.89 eV are DD-RSH-CAM's by our DFT code for the crystal's own cell, whose atoms were relaxed likewise, but on a k-mesh and with its symmetry kept. That hardly changed the gap. DD-RSH-CAM's share of exact exchange falls from 100% at short range to 25% at long range, which is the inverse of the crystal's electronic permittivity, and is half way between at 0.3 Å.", "At each structure's end our DFT code searched for a lower electronic state, with the net spin free. The atoms were held in that search, so it can miss a state that is lower only once they have moved. For the states that count it found none more than 0.03 eV lower.", "With r²SCAN, VASP also relaxed the states that are stable or nearly so in a larger supercell, of 190 atoms whose images lie 13.3 Å apart, and corrected them likewise. That changed their energies by 0.00 eV at +1. DD-RSH-CAM wasn't run in that cell, and its energies at those charges are given the same changes. Any other charge takes the change of the nearest one that was repeated.", "As the Fermi level rises through the gap, the defect's charge goes from +1 to 0. (+1/0) is shallow: no deeper state of its electron was found, and a hydrogen-like model with a calculated band mass of 0.26 free-electron masses binds it by roughly 0.018 eV. No negative state was found to be stable in the gap.", "Counting from the valence-band top, the study from r²SCAN's energies, in HSE06's gap of 4.6 eV, has (+1/0) shallow, about 0.018 eV from the conduction-band bottom by a hydrogen-like model.", "At a charge of +1, it has 6 O at 2.00 to 2.13 Å, where Ga had 6 O at 1.93 to 2.07 Å.", "In DD-RSH-CAM some of the charge is in a band at a charge of 0, so that state is left out.", "The defect's own relaxation in DD-RSH-CAM gained 0.02 eV at +1.", "Where Hf has a partly filled d or f shell, its levels are less sure, since its starting structures and spins come from semilocal functionals, and a hybrid too can misplace such a shell. At a charge of −1 the extra electrons spread widely from each of the search's usual starting structures that settled in PBEsol, whose conduction band lies too low. So four distorted starting structures were relaxed again at a k-point where that band lies 0.93 eV higher. None gave a settled structure with those electrons localised in the gap. A DX centre isn't ruled out.", "These further numbers aren't settled. A state at a charge of 0 isn't counted, since some of the charge is in a band. If it is counted, then by DD-RSH-CAM's own states, at +1 and 0, (+1/0) lies 0.67 eV inside the conduction band. The energy of so spread an electron depends on the cell. At its one k-point, the perfect crystal's lowest empty level lies 1.25 eV above the conduction-band bottom, and the electron gains up to 0.48 eV by exchange with itself.", "A shallow level's depth isn't the hybrid's own, since the model takes the mass and permittivity that the study in r²SCAN used. In our tests on oxides of Zn, Cd or main-group metals, DD-RSH-CAM's gap was usually wider than the measured one, in nine of them by 0.7 eV on average. So this gap may be too wide, and levels may lie nearer one edge or both than is given."]}, "run_times": ["HSE06 single point, with a search for lower states, in our DFT code (80 atoms): 212 s on 8 vCPUs (AMD EPYC).", "HSE06 relaxation, with a search for lower states, in our DFT code (80 atoms): 111 s on 8 vCPUs (AMD EPYC).", "HSE06 band edges of the host in our DFT code (10 atoms): 11 s on 16 vCPUs (AMD EPYC).", "HSE06 relaxation of the host's own cell in our DFT code (10 atoms): 19 s on 8 vCPUs (AMD EPYC).", "HSE06 relaxation, with a search for lower states, in our DFT code, 2 runs (80 atoms): 19 to 22 s each on one H200.", "DD-RSH-CAM single point, with a search for lower states, in our DFT code (80 atoms): 341 s on 8 vCPUs (AMD EPYC).", "DD-RSH-CAM relaxation, with a search for lower states, in our DFT code (80 atoms): 235 s on 8 vCPUs (AMD EPYC).", "DD-RSH-CAM band edges of the host in our DFT code (10 atoms): 16 s on 16 vCPUs (AMD EPYC).", "DD-RSH-CAM relaxation of the host's own cell in our DFT code (10 atoms): 51 s on 8 vCPUs (AMD EPYC).", "DD-RSH-CAM band edges of the host in our DFT code (10 atoms): 34 s on 8 vCPUs (AMD EPYC).", "DD-RSH-CAM relaxation, with a search for lower states, in our DFT code, 2 runs (80 atoms): 31 to 37 s each on one H200.", "HSE06 single point of a reference in our DFT code, 2 runs (2 to 4 atoms): 37 to 61 s each on 8 vCPUs (AMD EPYC).", "r²SCAN single point, with a search for lower states, in our DFT code, 2 runs (80 atoms): 33 to 79 s each on 8 vCPUs (AMD EPYC, Intel Xeon).", "r²SCAN single point of a reference in our DFT code, 2 runs (2 to 4 atoms): 4 to 7 s each on 8 vCPUs (AMD EPYC)."]}